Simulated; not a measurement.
{"formula": "Sc6CN2", "space_group": "C2/m", "property": "electric field gradients and quadrupole couplings", "method": {"name": "r²SCAN", "program": "dft", "known_error": "In our tests on 74 crystals, 83 quadrupole couplings of various elements lay typically 10% from the measured ones, and within 25% four times in five, though small ones can be far off."}, "notes": ["The gradients are for atoms at rest. Vzz is the tensor's principal value of largest size. A coupling is the size of eQVzz/h, for the isotope's tabulated quadrupole moment Q (Stone, IAEA, INDC(NDS)-0833, 2021). A site's number counts its element's sites in the structure's order."], "caution": "Some of these results are doubtful; see the notes after them.", "values": {"sites": {"Sc1": {"Vzz_1e21_V_per_m2": -1.88, "asymmetry": 0.44, "Vzz_axis": "towards a neighbouring C", "isotope": "45Sc", "quadrupole_coupling_size_MHz": 10.0, "highest_NQR_line_MHz": 2.1}, "Sc2": {"Vzz_1e21_V_per_m2": -0.52, "asymmetry": 0.58, "Vzz_axis": "at 42° to its shortest bond (to N)", "isotope": "45Sc", "quadrupole_coupling_size_MHz": 2.77, "highest_NQR_line_MHz": 0.572}, "Sc3": {"Vzz_1e21_V_per_m2": 1.94, "asymmetry": 0.1, "Vzz_axis": "towards a neighbouring N", "isotope": "45Sc", "quadrupole_coupling_size_MHz": 10.3, "highest_NQR_line_MHz": 2.21}, "C": {"Vzz_1e21_V_per_m2": 0.78, "asymmetry": 0.34}, "N": {"Vzz_1e21_V_per_m2": 0.78, "asymmetry": 0.49, "isotope": "14N", "quadrupole_coupling_size_MHz": 0.387, "highest_NQR_line_MHz": 0.337}}}, "structure": {"cell": {"a": 14.286, "b": 3.256, "c": 6.57, "beta": 104.06}, "sites": [["Sc", "4i", 0.1626, 0, 0.0983], ["Sc", "4i", 0.1722, 0, 0.5711], ["Sc", "4i", 0.4947, 0, 0.7598], ["C", "2a", 0, 0, 0], ["N", "4i", 0.3315, 0, 0.6635]], "relaxed_in": "r²SCAN", "starting_structure": "a calculated one from the Alexandria database"}, "ground_state": {"method": "r²SCAN", "program": "dft", "energy_above_hull_meV_per_atom": 22, "magnetic_order": "none"}, "notes_on_the_results": {"notes": ["At C and N, a coarser mesh of k-points may change the gradient by up to a quarter, or by 0.04 × 10²¹ V/m² where it is small."]}, "run_times": {"this_property": ["r²SCAN single point with electric field gradients, 2 runs (9 atoms): 13 s (1,440 k-points) and 27 s (3,000 k-points) on 16 vCPUs (AMD EPYC)."]}}